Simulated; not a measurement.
{"formula": "CdNpI6", "space_group": "P-31m", "property": "Bader charges", "method": {"name": "r²SCAN+rVV10, with Bader's analysis of the density", "program": "our DFT code", "known_error": "In our tests on over 100 crystals, our DFT code's and VASP's mean charges of an element differed by 0.01 e in the median, and by about 0.3 e at most, in perchlorates, where our DFT code's match a calculation with all the electrons."}, "notes": ["A Bader charge is not an oxidation state: in a salt it's usually smaller, and in an alloy it also counts how the atoms share the space.", "Our own script averages the atoms' charges, and gives any maximum of the density on a bond between two like atoms of a non-metal or metalloid to those atoms.", "The values leave out spin–orbit coupling.", "The remaining notes are on the crystal's structure and ground state.", "A partly filled 5f shell has several states in r²SCAN, and a calculation can end in one that is up to 0.1 eV per atom above the lowest, with another gap and another ranking of the magnetic orders.", "The ground state's moments on neptunium are the spins alone, without the orbital moments that spin–orbit coupling brings. The real moments on neptunium, and their order, may be quite different, or they may vanish.", "r²SCAN puts the filled 5f levels of neptunium too high and the empty ones too low, so the real gap may be much wider than r²SCAN's, as it was by 1.5 to 2 eV in our tests of three dioxides.", "r²SCAN+rVV10 can choose the wrong magnetic order, or give one to a crystal that really has none."], "values": {"mean_charges_e": {"Cd": 0.85, "Np": 1.88, "I": -0.46}, "mean_basin_volumes_Å3": {"Cd": 18.4, "Np": 20.9, "I": 48.2}}, "structure": {"cell": {"a": 7.296, "c": 7.168}, "sites": [["Cd", "1a", 0, 0, 0], ["Np", "1b", 0, 0, 0.5], ["I", "6k", 0.3295, 0, 0.2498]], "relaxed_in": "r²SCAN+rVV10", "starting_structure": "a calculated one from the Alexandria database"}, "ground_state": {"method": "r²SCAN+rVV10", "program": "our DFT code", "energy_above_hull_meV_per_atom": 32, "magnetic_order": "antiferromagnetic"}, "notes_on_the_results": {"notes": ["The remaining notes are on the crystal's structure and ground state.", "The crystal's relaxation began in space group C2/m with 8 atoms in the primitive cell, and ended within 0.03 Å of the higher symmetry of space group P-31m."]}, "run_times": {"this_property": ["Our DFT code, r²SCAN+rVV10 single point with Bader charges (16 atoms, 80 k-points, spin-polarised): 91 s on 16 vCPUs (AMD EPYC)."]}}